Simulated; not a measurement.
{"property": "adsorption energy", "adsorbate": "SOCl2", "adsorbate_name": "thionyl chloride", "adsorbate_formula": "Cl2OS", "surface": "Ru(0001), with a full layer of H in fcc hollows", "series": ["Adsorption of chlorinating gases on Ru(0001), with a full layer of H in fcc hollows, changing the gas", "Adsorption of compounds of S on Ru(0001), with a full layer of H in fcc hollows, changing the ligands", "Adsorption of SOCl2 on Ru(0001), changing how the surface is ended"], "definition": "The energy of the slab with one adsorbate, less those of the relaxed clean slab and the free adsorbate, so that a negative one means binding. It has no zero-point, thermal or spin–orbit term.", "method": "Plane-wave PAW DFT, with a dipole correction and Gaussian smearing of 0.2 eV, extrapolated to none. r²SCAN+rVV10 relaxed the slabs at a cutoff of 570 eV with a shifted 2×2 mesh, and their energies are single points with a shifted 3×3 mesh. rev-vdW-DF2 and vdW-DF2 each relaxed the lowest structure and its references again, with no search of its own (so a looser form may be lower in it) and with the slab scaled to its own lattice, at 510 eV (570 for vdW-DF2). The free adsorbate is in a box, at Γ with 0.01 eV of smearing. The DFT code's cutoffs are the middle of a smooth edge, and its single points have its search for lower electronic states. The slab's runs have no spin.", "slab": "The slab was cut from the bulk crystal, with 4 atomic layers. The lowest 2 are held at the bulk's places. Its cell has 64 Ru and 16 H, and one adsorbate on one side, which is 0.99 per nm².", "search": "The learned potential PET-MAD with D3 and another learned potential proposed poses from 208 starts and 48 further moves. DFT took a few steps in 10 trials, and went on to relax 5. The search was for the whole molecule, and didn't look for its reactions, whose products may lie much lower. Starts were put in contact, so a barrier may lie between the gas and a structure here.", "known_errors": "This sort of face wasn't checked against measurements. On others r²SCAN+rVV10 mostly bound small adsorbates too strongly, with mean errors of 23% for atoms, radicals and CO on bare metals, 31% for other molecules there and 41% on bare conducting compounds. Against the RPA on its own structures, on Cu, Ru, Mo and TiN, r²SCAN+rVV10 bound molecules more strongly by 0.42 eV on average (44%, in 38 cases), and atoms and radicals by 0.45 eV (12%, in 17). rev-vdW-DF2 did so by 21% and 13%. In 70 random cases, two searches that were at least as thorough as this one differed by over 0.05 eV in five (by up to 1.2 eV, or about 50%), and in a sixth only one of them found a minimum with the molecule whole. So a lower structure is missed in a few per cent or more. In 25 cases, 1.3 to 2 times the area moved the energy by 0.02 eV on average (1%), and 0.19 at most. On ten metallic faces two more held layers moved CO's and O's energies by 0.06 eV on average (2%), and by 0.13 at most.", "adsorption_energy_eV": {"r²SCAN+rVV10": -0.4, "rev-vdW-DF2": -0.35, "vdW-DF2": -0.35}, "agreement": "The 3 functionals agree on the sign. They span 0.05 eV, or 13% of r²SCAN+rVV10's value.", "in_r²SCAN+rVV10": {"geometry": {"about": "A bond here is a distance within 0.4 Å of the sum of two covalent radii, or 0.3 Å with H.", "binding": "No atom of it is within bonding distance of the surface, and it has no ordinary hydrogen bond.", "pair_that_comes_nearest_to_a_bond_ang": {"adsorbate S to surface Ru": 3.42}, "height_of_its_lowest_S_over_the_outermost_Ru_ang": 3.42, "its_most_changed_bonds_free_and_adsorbed_ang": {"S–Cl": [[2.093, 2.105], [2.094, 2.104]], "S–O": [[1.437, 1.437]]}, "largest_move_in_the_slab_but_for_H_ang": {"Ru": 0.0}, "shortest_distance_to_its_periodic_images_ang": 7.9}, "parts_of_the_energy_eV": {"straining_the_slab": 0.01, "straining_the_adsorbate": 0.0, "joining_the_two_in_those_shapes": -0.41}, "rVV10's_term_within_the_whole_eV": -0.31, "bader_charges_e": {"net_on_the_adsorbate's_atoms": -0.04}, "dipole_of_the_free_adsorbate_debye": 1.26, "work_function_clean_and_covered_eV": [5.08, 5.48], "d_band_centre_of_the_clean_site_from_the_fermi_level_eV": {"Ru": -1.82}, "vibrations": {"about": "Harmonic and unscaled. The slab is fixed. Modes against the surface are rough, and those under 100 cm⁻¹ aren't listed.", "free_per_cm": [1265, 490, 441, 338, 281, 184], "adsorbed_per_cm": [1262, 470, 430, 326, 269, 175], "change_of_zero_point_energy_on_adsorption_eV": 0.01}, "other_relaxed_structures": [{"binding": "It is split into ClOS (bonded to the surface's Ru) and Cl (bonded to the surface's Ru). Within the adsorbate 1 S–Cl bond opened.", "energy_from_the_same_zero_eV": -0.37}], "structure": {"about": "In Å, from the slab's nearest atom, with z along the outward normal.", "cell_ang": [[10.788, 0.0, 0.0], [-5.394, 9.343, 0.0], [0.0, 0.0, 28.0]], "adsorbate": ["S -1.33 0.79 2.41", "O -2.08 1.74 3.18", "Cl -1.82 -1.14 3.08", "Cl 0.67 0.85 3.06"], "nearest_atoms_of_the_slab": ["H 0.00 0.00 0.00", "H -1.37 2.39 0.01", "H -2.75 0.01 0.01", "H -1.37 -2.31 0.02", "Ru -1.37 0.80 -1.01", "H 1.32 2.36 0.02", "H 2.68 0.02 0.02", "H -4.06 2.35 0.02", "H -4.07 -2.32 0.02", "Ru 1.33 0.80 -1.02"]}}, "as_the_other_functionals_relaxed_it": {"rev-vdW-DF2": {"lattice_longer_by_percent": 0.5, "distance_from_its_S_to_Ru_ang": 3.45}, "vdW-DF2": {"lattice_longer_by_percent": 3.6, "distance_from_its_S_to_Ru_ang": 3.71}}, "orbital_levels_from_the_vacuum_eV": {"about": "An empty level within 1.2 eV of the vacuum is left out.", "r²SCAN+rVV10": {"free_adsorbate": {"highest_filled": -7.91, "lowest_empty": -3.48}}}, "runs_below": "They are those on the slab with its adsorbate, and any that ran out of memory. The references' had like inputs, and are left out with their warnings. The first steps were stopped after six on purpose, which the DFT code can call a failure.", "run_times": ["relaxations with a learned potential, and not DFT (84 atoms): 16 s on one shared H100.", "search for poses with the learned potential PET-MAD-S 1.6.0 and D3 (84 atoms): 838 s on 16 vCPUs (Intel Xeon).", "r²SCAN+rVV10 first steps from several poses in the DFT code, 3 runs (84 atoms): 534 to 1,452 s each on 8 vCPUs (AMD EPYC, Intel Xeon).", "r²SCAN+rVV10 relaxation, 5 runs (84 atoms): 133 to 1,611 s each on 8 vCPUs (Intel Xeon).", "r²SCAN+rVV10 forces at displaced structures, for vibrations, in the DFT code, 2 runs (84 atoms): 1,601 to 2,269 s each on 8 vCPUs (AMD EPYC).", "r²SCAN+rVV10 single point, 4 runs (84 atoms): 728 to 1,144 s each on 8 vCPUs (Intel Xeon).", "rev-vdW-DF2 relaxation (84 atoms): 172 s on 8 vCPUs (AMD EPYC).", "rev-vdW-DF2 single point (84 atoms): 109 s on 8 vCPUs (AMD EPYC).", "vdW-DF2 relaxation (84 atoms): 533 s on 8 vCPUs (AMD EPYC).", "vdW-DF2 single point (84 atoms): 229 s on 8 vCPUs (Intel Xeon)."]}